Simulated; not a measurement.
{"material": "Cd(0001) on BeO(10−10) (wurtzite structure)", "family": "metal films on oxides and halides", "design": {"metal": "Cd(0001)", "substrate": "BeO(10-10)"}, "interface": "Cd(0001) on BeO(10−10) (wurtzite structure)", "metal_structure": "hcp", "model": "A clean film on a clean face, at 0 K. It is strained to a common cell with at least six of its atoms to a layer, and never to a smaller one or a multiple of that, even where the two lattices match, so it usually meets the face at many different sites. The work of adhesion is the work to part them, or twice the metal's surface energy if that is less. The contact angle follows from it by the Young–Dupré equation.", "method": "r²SCAN+rVV10 with PAW, in the DFT code. The learned potential PET-MAD searched for the face's reconstruction and the film's placing, and DFT relaxed the lowest that it found, with the ceramic's lower half held and the film's outer layers rigid. There is no dipole correction. Each material's crystal, the ceramic's surface energy and the metal's were calculated once beforehand, and aren't among this design's timed runs. The crystals are from the DFT code, and a surface energy whose method isn't given above is from the DFT code.", "check_against_measurements": {"summary": "The work of adhesion was compared with published wetting, mostly read at second hand (Harding 1970, Ogino 1973, Li 1992, Gladkikh 2015, and others). Nearly all is of liquid drops, whose works were divided by 0.78, the median ratio of the liquids' measured tensions to the calculated surface energies. On 46 pairs, changes were 0.73 J/m² off, against 0.84 for predicting none, but changes of substrate alone were no better than predicting none, and Fe, Co and Ni on silica came out about 1 J/m² too low. So the least change is supported only for a change of metal. A single contact angle, fitted to all pairs, does better, at 0.60. Pairs that reacted in the laboratory were left out, though some are allowed here, such as Ti on MgO. The angle was not scored, and the height and the barrier are unchecked. Three pairs that were found later, on Y₂O₃ and BaTiO₃, were missed by 0.4 to 0.6 J/m², and leave those figures nearly as they are. Only 16 of the listed crystals were compared, so the rest are unchecked, as are films of Sb, Bi and compounds.", "properties": {"work of adhesion": {"bar": "missed, with an error in a change of 0.73 J/m² where at most 0.45 was allowed, and 73% of signs right where 80% were needed", "least_change_taken_as_resolved": "0.8 J/m²"}}, "failed": {"a work of adhesion's change between two substrates": "an error in a change of 0.68 J/m², against a bar of 0.45 and 0.60 for predicting no change"}}, "work_of_adhesion_J_per_m2": 0.42, "work_to_part_J_per_m2": 0.42, "work_to_part_before_sides_relax_J_per_m2": 0.45, "work_to_part_by_PET_MAD_J_per_m2": 0.22, "given_back_as_sides_relax_J_per_m2": {"film": 0.01, "ceramic": 0.02}, "contact_angle_degrees": 95, "metal_surface_energy_J_per_m2": 0.46, "ceramic_surface_energy_mean_of_both_faces_J_per_m2": 1.71, "first_layer_above_highest_ceramic_atom_angstrom": 2.98, "first_layer_to_nearest_ceramic_atom": {"Cd–Be": {"least_angstrom": 3.3, "mean_angstrom": 3.47, "film_atoms": 12, "film_atoms_near_the_least": 11, "near_means_within_angstrom": 0.35}, "Cd–O": {"least_angstrom": 2.77, "mean_angstrom": 3.33, "film_atoms": 12, "film_atoms_near_the_least": 2, "near_means_within_angstrom": 0.35}}, "in_the_top_angstrom_of_a_cell_of_the_bare_face": "2 O and 2 Be", "area_angstrom2": 93.8, "film_principal_strains": [0.0262, -0.0025], "angle_as_laid_between_film_shortest_in_plane_bond_and_face_shortest_repeat_degrees": 14.0, "k_mesh": [3, 3, 1], "electron_barrier_with_HSE06_edges_eV": 4.7, "ceramic_HSE06_gap_on_its_mesh_eV": 9.62, "barrier_range_over_the_middle_atoms_eV": 0.53, "barrier_definition": "The bulk's HSE06 conduction edge, lined up on the electrostatic potential at the slab's middle atoms, less the slab's r²SCAN+rVV10 Fermi level. The range is the span of those atoms' line-ups. That span is between single sites of a thin, relaxed slab, and isn't the mean's error. In 173 test designs the innermost atoms alone moved the mean by at most about 0.25 eV.", "structure_relaxed_by_PET_MAD": {"cell_angstrom": [[2.687, 8.725, 0.0], [-10.747, 0.0, 0.0], [0.0, 0.0, 30.255]], "elements": ["Be", "Be", "Be", "Be", "Be", "Be", "Be", "Be", "O", "O", "O", "O", "O", "O", "O", "O", "Be", "Be", "Be", "Be", "Be", "Be", "Be", "Be", "O", "O", "O", "O", "O", "O", "O", "O", "Be", "Be", "Be", "Be", "Be", "Be", "Be", "Be", "O", "O", "O", "O", "O", "O", "O", "O", "Be", "Be", "Be", "Be", "Be", "Be", "Be", "Be", "O", "O", "O", "O", "O", "O", "O", "O", "Be", "Be", "Be", "Be", "Be", "Be", "Be", "Be", "O", "O", "O", "O", "O", "O", "O", "O", "Be", "Be", "Be", "Be", "Be", "Be", "Be", "Be", "O", "O", "O", "O", "O", "O", "O", "O", "Be", "Be", "Be", "Be", "Be", "Be", "Be", "Be", "O", "O", "O", "O", "O", "O", "O", "O", "Be", "Be", "Be", "Be", "Be", "Be", "Be", "Be", "O", "O", "O", "O", "O", "O", "O", "O", "Cd", "Cd", "Cd", "Cd", "Cd", "Cd", "Cd", "Cd", "Cd", "Cd", "Cd", "Cd", "Cd", "Cd", "Cd", "Cd", "Cd", "Cd", "Cd", "Cd", "Cd", "Cd", "Cd", "Cd", "Cd", "Cd", "Cd", "Cd", "Cd", "Cd", "Cd", "Cd", "Cd", "Cd", "Cd", "Cd", "Cd", "Cd", "Cd", "Cd", "Cd", "Cd", "Cd", "Cd", "Cd", "Cd", "Cd", "Cd"], "positions_angstrom": [[-2.687, 7.883, 5.75], [-5.374, 3.52, 5.75], [-0.0, 7.883, 5.75], [-2.687, 3.52, 5.75], [-8.06, 7.883, 5.75], [-0.0, 3.52, 5.75], [-5.374, 7.883, 5.75], [-8.06, 3.52, 5.75], [-5.374, 2.053, 5.5], [-5.374, 6.415, 5.5], [-2.688, 2.053, 5.5], [-2.688, 6.415, 5.5], [-0.001, 2.053, 5.5], [-0.001, 6.415, 5.5], [-8.061, 2.053, 5.5], [-8.061, 6.415, 5.5], [-6.717, 1.495, 6.079], [-6.717, 5.857, 6.079], [-4.031, 1.495, 6.079], [-4.031, 5.857, 6.079], [-1.344, 1.495, 6.079], [-1.344, 5.857, 6.079], [-9.404, 1.495, 6.079], [1.343, 5.857, 6.079], [-6.718, 4.211, 6.15], [-6.718, 8.573, 6.15], [-4.031, 4.211, 6.15], [-4.031, 8.573, 6.15], [-1.344, 4.211, 6.15], [-1.344, 8.573, 6.15], [-9.404, 4.211, 6.15], [1.342, 8.573, 6.15], [-6.717, 0.046, 7.84], [-6.717, 4.408, 7.84], [-4.03, 0.046, 7.84], [-4.03, 4.408, 7.84], [-1.344, 0.046, 7.84], [-1.344, 4.408, 7.84], [-9.404, 0.046, 7.84], [1.343, 4.408, 7.84], [-6.717, 1.653, 7.819], [-6.717, 6.016, 7.819], [-4.03, 1.653, 7.819], [-4.03, 6.016, 7.819], [-1.344, 1.653, 7.819], [-1.344, 6.016, 7.819], [-9.404, 1.653, 7.819], [1.343, 6.016, 7.819], [-5.373, 2.186, 8.544], [-5.373, 6.549, 8.544], [-2.687, 2.186, 8.544], [-2.687, 6.549, 8.544], [-0.0, 2.186, 8.544], [-0.0, 6.549, 8.544], [-8.06, 2.186, 8.544], [-8.06, 6.549, 8.544], [-5.373, 3.834, 8.544], [-5.373, 8.196, 8.544], [-2.687, 3.834, 8.544], [-2.687, 8.196, 8.544], [-0.0, 3.834, 8.544], [-0.0, 8.196, 8.544], [-8.06, 3.834, 8.544], [-8.06, 8.196, 8.544], [-5.374, 0.004, 10.127], [-5.373, 4.367, 10.128], [-2.687, 0.006, 10.124], [-2.686, 4.368, 10.128], [-0.0, 0.005, 10.125], [0.0, 4.366, 10.128], [-8.06, 0.004, 10.127], [-8.061, 4.366, 10.128], [-5.372, 1.647, 10.149], [-5.373, 6.006, 10.146], [-2.687, 1.648, 10.149], [-2.688, 6.007, 10.147], [0.0, 1.646, 10.148], [-0.0, 6.007, 10.144], [-8.059, 1.645, 10.148], [-8.058, 6.006, 10.144], [-6.716, 2.222, 10.819], [-6.717, 6.583, 10.816], [-4.029, 2.223, 10.823], [-4.032, 6.587, 10.817], [-1.343, 2.224, 10.821], [-1.342, 6.589, 10.813], [-9.403, 2.224, 10.819], [1.344, 6.585, 10.813], [-6.712, 3.83, 10.872], [-6.717, 8.189, 10.863], [-4.029, 3.834, 10.881], [-4.031, 8.191, 10.866], [-1.346, 3.831, 10.87], [-1.343, 8.194, 10.859], [-9.402, 3.829, 10.864], [1.344, 8.192, 10.857], [-4.033, 8.024, 12.581], [-6.722, 3.656, 12.578], [-1.342, 8.025, 12.571], [-4.024, 3.659, 12.585], [1.344, 8.023, 12.563], [-1.336, 3.663, 12.581], [-6.72, 8.022, 12.57], [-9.403, 3.661, 12.582], [-6.714, 2.017, 12.534], [-6.716, 6.374, 12.529], [-4.027, 2.022, 12.54], [-4.036, 6.374, 12.531], [-1.344, 2.022, 12.536], [-1.344, 6.381, 12.52], [-9.403, 2.018, 12.532], [1.345, 6.38, 12.52], [-5.37, 1.319, 12.913], [-5.378, 5.689, 12.921], [-2.683, 1.321, 12.914], [-2.685, 5.7, 12.903], [0.001, 1.325, 12.91], [0.003, 5.691, 12.897], [-8.06, 1.325, 12.913], [-8.064, 5.684, 12.907], [-5.372, 4.211, 13.226], [-5.381, 8.58, 13.189], [-2.681, 4.23, 13.217], [-2.686, 8.577, 13.177], [0.001, 4.226, 13.181], [0.003, 8.578, 13.176], [-8.059, 4.216, 13.186], [-8.062, 8.58, 13.178], [-10.29, 5.217, 16.429], [-9.366, 8.152, 16.245], [-12.271, 7.406, 16.394], [-15.161, 6.655, 16.503], [-18.102, 5.963, 16.532], [-8.455, 11.045, 16.491], [-11.395, 10.355, 16.524], [-14.281, 9.596, 16.437], [-17.177, 8.842, 16.152], [-10.501, 13.177, 15.943], [-13.434, 12.53, 15.876], [-16.292, 11.783, 16.37], [-8.968, 6.454, 19.228], [-8.055, 9.344, 19.187], [-10.97, 8.622, 19.207], [-13.88, 7.892, 19.218], [-16.792, 7.176, 19.204], [-7.164, 12.26, 19.206], [-10.082, 11.549, 19.208], [-12.996, 10.824, 19.201], [-15.901, 10.078, 19.194], [-11.882, 5.709, 19.2], [-14.778, 4.968, 19.149], [-14.993, 12.978, 19.192], [-10.258, 5.216, 21.97], [-9.362, 8.124, 21.97], [-12.273, 7.397, 21.97], [-15.184, 6.67, 21.97], [-18.094, 5.943, 21.97], [-8.467, 11.032, 21.97], [-11.377, 10.305, 21.97], [-14.288, 9.578, 21.97], [-17.198, 8.851, 21.97], [-10.482, 13.214, 21.97], [-13.392, 12.486, 21.97], [-16.303, 11.76, 21.97], [-8.989, 6.428, 24.755], [-8.094, 9.336, 24.755], [-11.004, 8.609, 24.755], [-13.915, 7.882, 24.755], [-16.825, 7.155, 24.755], [-7.198, 12.244, 24.755], [-10.109, 11.517, 24.755], [-13.019, 10.79, 24.755], [-15.93, 10.063, 24.755], [-11.9, 5.7, 24.755], [-14.81, 4.973, 24.755], [-15.034, 12.971, 24.755]]}, "structure_relaxed_by_DFT": {"cell_angstrom": [[2.687, 8.725, 0.0], [-10.747, 0.0, 0.0], [0.0, 0.0, 30.255]], "elements": ["Be", "Be", "Be", "Be", "Be", "Be", "Be", "Be", "O", "O", "O", "O", "O", "O", "O", "O", "Be", "Be", "Be", "Be", "Be", "Be", "Be", "Be", "O", "O", "O", "O", "O", "O", "O", "O", "Be", "Be", "Be", "Be", "Be", "Be", "Be", "Be", "O", "O", "O", "O", "O", "O", "O", "O", "Be", "Be", "Be", "Be", "Be", "Be", "Be", "Be", "O", "O", "O", "O", "O", "O", "O", "O", "Be", "Be", "Be", "Be", "Be", "Be", "Be", "Be", "O", "O", "O", "O", "O", "O", "O", "O", "Be", "Be", "Be", "Be", "Be", "Be", "Be", "Be", "O", "O", "O", "O", "O", "O", "O", "O", "Be", "Be", "Be", "Be", "Be", "Be", "Be", "Be", "O", "O", "O", "O", "O", "O", "O", "O", "Be", "Be", "Be", "Be", "Be", "Be", "Be", "Be", "O", "O", "O", "O", "O", "O", "O", "O", "Cd", "Cd", "Cd", "Cd", "Cd", "Cd", "Cd", "Cd", "Cd", "Cd", "Cd", "Cd", "Cd", "Cd", "Cd", "Cd", "Cd", "Cd", "Cd", "Cd", "Cd", "Cd", "Cd", "Cd", "Cd", "Cd", "Cd", "Cd", "Cd", "Cd", "Cd", "Cd", "Cd", "Cd", "Cd", "Cd", "Cd", "Cd", "Cd", "Cd", "Cd", "Cd", "Cd", "Cd", "Cd", "Cd", "Cd", "Cd"], "positions_angstrom": [[-2.687, 7.883, 5.75], [-5.374, 3.52, 5.75], [-0.0, 7.883, 5.75], [-2.687, 3.52, 5.75], [-8.06, 7.883, 5.75], [-0.0, 3.52, 5.75], [-5.374, 7.883, 5.75], [-8.06, 3.52, 5.75], [-5.374, 2.053, 5.5], [-5.374, 6.415, 5.5], [-2.688, 2.053, 5.5], [-2.688, 6.415, 5.5], [-0.001, 2.053, 5.5], [-0.001, 6.415, 5.5], [-8.061, 2.053, 5.5], [-8.061, 6.415, 5.5], [-6.717, 1.495, 6.079], [-6.717, 5.857, 6.079], [-4.031, 1.495, 6.079], [-4.031, 5.857, 6.079], [-1.344, 1.495, 6.079], [-1.344, 5.857, 6.079], [-9.404, 1.495, 6.079], [1.343, 5.857, 6.079], [-6.718, 4.211, 6.15], [-6.718, 8.573, 6.15], [-4.031, 4.211, 6.15], [-4.031, 8.573, 6.15], [-1.344, 4.211, 6.15], [-1.344, 8.573, 6.15], [-9.404, 4.211, 6.15], [1.342, 8.573, 6.15], [-6.717, 0.046, 7.84], [-6.717, 4.408, 7.84], [-4.03, 0.046, 7.84], [-4.03, 4.408, 7.84], [-1.344, 0.046, 7.84], [-1.344, 4.408, 7.84], [-9.404, 0.046, 7.84], [1.343, 4.408, 7.84], [-6.717, 1.653, 7.819], [-6.717, 6.016, 7.819], [-4.03, 1.653, 7.819], [-4.03, 6.016, 7.819], [-1.344, 1.653, 7.819], [-1.344, 6.016, 7.819], [-9.404, 1.653, 7.819], [1.343, 6.016, 7.819], [-5.373, 2.186, 8.544], [-5.373, 6.549, 8.544], [-2.687, 2.186, 8.544], [-2.687, 6.549, 8.544], [-0.0, 2.186, 8.544], [-0.0, 6.549, 8.544], [-8.06, 2.186, 8.544], [-8.06, 6.549, 8.544], [-5.373, 3.834, 8.544], [-5.373, 8.196, 8.544], [-2.687, 3.834, 8.544], [-2.687, 8.196, 8.544], [-0.0, 3.834, 8.544], [-0.0, 8.196, 8.544], [-8.06, 3.834, 8.544], [-8.06, 8.196, 8.544], [-5.374, 0.007, 10.138], [-5.373, 4.369, 10.138], [-2.687, 0.008, 10.135], [-2.687, 4.37, 10.138], [0.0, 0.006, 10.135], [-0.0, 4.369, 10.138], [-8.06, 0.006, 10.138], [-8.06, 4.368, 10.138], [-5.372, 1.652, 10.141], [-5.373, 6.011, 10.138], [-2.687, 1.652, 10.141], [-2.688, 6.013, 10.139], [-0.0, 1.65, 10.14], [-0.001, 6.012, 10.137], [-8.059, 1.65, 10.14], [-8.059, 6.01, 10.137], [-6.716, 2.219, 10.835], [-6.717, 6.579, 10.832], [-4.029, 2.221, 10.837], [-4.032, 6.583, 10.833], [-1.343, 2.222, 10.836], [-1.344, 6.584, 10.83], [-9.403, 2.22, 10.834], [1.344, 6.58, 10.829], [-6.714, 3.832, 10.851], [-6.717, 8.19, 10.843], [-4.03, 3.835, 10.856], [-4.031, 8.193, 10.846], [-1.346, 3.833, 10.849], [-1.344, 8.195, 10.841], [-9.403, 3.831, 10.844], [1.343, 8.192, 10.838], [-4.033, 8.047, 12.583], [-6.72, 3.68, 12.58], [-1.343, 8.05, 12.572], [-4.025, 3.683, 12.585], [1.344, 8.046, 12.562], [-1.338, 3.687, 12.583], [-6.72, 8.043, 12.572], [-9.405, 3.684, 12.58], [-6.715, 2.038, 12.527], [-6.717, 6.394, 12.526], [-4.026, 2.042, 12.532], [-4.036, 6.398, 12.529], [-1.342, 2.044, 12.531], [-1.346, 6.404, 12.52], [-9.404, 2.04, 12.526], [1.344, 6.401, 12.517], [-5.37, 1.363, 12.963], [-5.377, 5.727, 12.973], [-2.682, 1.362, 12.962], [-2.687, 5.737, 12.961], [0.001, 1.362, 12.961], [-0.0, 5.732, 12.952], [-8.061, 1.364, 12.962], [-8.064, 5.723, 12.961], [-5.373, 4.236, 13.183], [-5.38, 8.606, 13.154], [-2.682, 4.252, 13.175], [-2.687, 8.606, 13.151], [0.002, 4.252, 13.152], [0.004, 8.605, 13.144], [-8.061, 4.239, 13.157], [-8.063, 8.604, 13.145], [-10.28, 5.213, 16.214], [-9.374, 8.132, 16.083], [-12.28, 7.396, 16.176], [-15.176, 6.671, 16.255], [-18.099, 5.964, 16.289], [-8.462, 11.034, 16.257], [-11.391, 10.322, 16.286], [-14.289, 9.592, 16.23], [-17.191, 8.852, 16.093], [-10.504, 13.187, 15.992], [-13.416, 12.507, 15.915], [-16.303, 11.784, 16.124], [-8.965, 6.444, 18.984], [-8.061, 9.346, 18.95], [-10.971, 8.617, 18.951], [-13.886, 7.892, 18.965], [-16.798, 7.17, 18.977], [-7.165, 12.26, 18.953], [-10.083, 11.541, 18.967], [-12.994, 10.814, 18.977], [-15.901, 10.082, 18.962], [-11.878, 5.711, 18.964], [-14.78, 4.975, 18.926], [-14.996, 12.976, 18.931], [-10.264, 5.217, 21.676], [-9.368, 8.125, 21.676], [-12.279, 7.398, 21.676], [-15.189, 6.671, 21.676], [-18.1, 5.944, 21.676], [-8.472, 11.034, 21.676], [-11.383, 10.307, 21.676], [-14.294, 9.58, 21.676], [-17.204, 8.852, 21.676], [-10.488, 13.215, 21.676], [-13.398, 12.488, 21.676], [-16.309, 11.761, 21.676], [-8.995, 6.429, 24.461], [-8.099, 9.337, 24.461], [-11.01, 8.61, 24.461], [-13.921, 7.883, 24.461], [-16.831, 7.156, 24.461], [-7.204, 12.246, 24.461], [-10.114, 11.518, 24.461], [-13.025, 10.791, 24.461], [-15.936, 10.064, 24.461], [-11.906, 5.702, 24.461], [-14.816, 4.975, 24.461], [-15.04, 12.972, 24.461]]}, "run_times": ["search of a film's placings with PET-MAD (176 atoms): 139 s on 16 vCPUs (AMD EPYC).", "r²SCAN+rVV10 relaxation of a slab, 5 runs (48 to 176 atoms): 85 to 635 s each on 16 vCPUs (AMD EPYC, Intel Xeon).", "r²SCAN+rVV10 relaxation of a joined cell (176 atoms): 415 s on 16 vCPUs (AMD EPYC).", "r²SCAN+rVV10 relaxation of a bare slab, 2 runs (128 atoms): 75 to 115 s each on 16 vCPUs (AMD EPYC).", "r²SCAN+rVV10 relaxation of a bare film in the DFT code, 2 runs (48 atoms): 138 to 165 s each on 16 vCPUs (AMD EPYC, Intel Xeon).", "r²SCAN+rVV10 single point of a crystal (4 atoms): 3 s on 16 vCPUs (AMD EPYC).", "HSE06 single point of a crystal (4 atoms): 8 s on 16 vCPUs (AMD EPYC).", "r²SCAN+rVV10 single point of a joined cell (176 atoms): 313 s on 16 vCPUs (Intel Xeon)."]}